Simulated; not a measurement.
{"film": "amorphous Ga₂O₃", "defect": "none", "method": "Plane-wave PAW DFT in VASP 6.6.1, with the potentials In_d, Ga_d_GW, Zn, O and H, at 450 eV, in a periodic amorphous cell of about 72 metal atoms, made self-consistent at the one k-point (¼, ¼, ¼). Each run begins with a rough one in PBEsol, which in a charged cell gives a BRMIX warning, as it starts from neutral atoms. Every run is a single point at a structure that r²SCAN relaxed in our DFT code, in a cell that a learned potential had quenched. r²SCAN and LAK are meta-GGAs, and HSE06 is a screened hybrid. A shift is a core electron's binding energy, as XPS sees it, less its element's mean in the perfect cell. An initial-state shift has no hole, and is that of the depth of r²SCAN's 1s level, for the metals too. A shift with the hole comes from the cost in total energy of taking an electron from one atom's O 1s, In 3d, Ga 2p or Zn 2p shell and out of the cell, while the valence electrons relax, without spin, and the atoms and the other core electrons are held. That cost less the 1s level's depth is set against its mean over eight O, or two atoms of that metal, drawn at random from the perfect cell, and the difference is added to the initial-state shift. So a cell's drawn atoms of one element have the same mean shift in every method, and the methods' agreement on the metals is partly by construction. The crystals were relaxed in r²SCAN in VASP, and then run likewise. In, Ga and Zn count as bonded to O within 2.65, 2.35 and 2.5 Å, and to H within 2.45, 2.2 and 2.25, and H to O within 1.3.", "film's_making": "The film is modelled by 8 cubic, periodic and stoichiometric cells of 180 atoms, with no surface and no hydrogen of their own. A learned potential cooled each from a melt, at 10 K/ps from 1,900 to 700 K, at no pressure. r²SCAN relaxed the cells to zero pressure, though a cube keeps a shear stress of about 1 GPa, and aged them: it put a vacancy (neutral, and +2) or a proton at each O, or a hydride beside each metal atom, relaxed, undid that and relaxed again, and kept any form that was over 0.04 eV lower with no O–O or metal–metal bond. A wider search can still find lower ones. A sputtered or ALD film isn't made so, and its structure may differ.", "known_errors": "An initial-state shift can have the wrong sign beside a defect: in our first 450 or so defects, r²SCAN's hole added 0.4 to 1.0 eV at a hydroxyl, and took 0.3 to 1.0 eV from a metal with trapped electrons, 0.2 ± 0.1 from a hydride's metal and 0.1 ± 0.2 from an O beside a vacancy. Beside a charged defect that was alone, with no free carriers, the shifts would be roughly 0.2 eV higher for each positive charge and lower for each negative one, which can be 100% of them, and that isn't added. The few drawn atoms leave the zero of the shifts with a hole unsure by about 0.04 eV, or 8% of a shift of 0.5 eV. In five defects' cells, a cutoff of 600 eV or four k-points moved r²SCAN's shifts by at most 0.01 eV, or 2% of their mean size. Between gases, such shifts were within about 5% of those of PySCF with all electrons, though each metal had only two or three gases. No larger cell was tried, and no second code has repeated a film.", "lab_check": "Against hydroxyls' measured O 1s shifts in eight crystalline hydroxides and oxyhydroxides, r²SCAN's were 14% (0.16 eV) off on average, mostly too small, which passes our bar of 25%. LAK's and HSE06's were 12% off. In amorphous InGaZnO₄, ZnGa₂O₄ and ZnAl₂O₄, seven separations of O 1s from a metal's line, less the same in that metal's own oxide, were 92% (0.23 eV) off in r²SCAN, which misses that bar, though the sources themselves scatter by 0.1 to 0.3 eV. The shifts of metal–metal bonds in GaSe and InSe had the right sign and were 33% too small, but are too few for a test. No shift at a vacancy or a hydride was checked.", "series": "XPS shifts: perfect cells of amorphous Ga₂O₃", "cell": {"name": "cell 1", "atoms": "Ga72 O108", "side_Å": 12.95, "film's_density_g/cm³": 5.26}, "atoms": [{"line": "Ga 2p of atom 28", "neighbours": "O at 1.83, 1.85, 1.85 and 1.90 Å; nearest metal Ga at 2.80 Å", "initial-state_shift_in_r²SCAN_eV": 0.19, "shift_with_the_hole_eV": {"r²SCAN": 0.18, "LAK": 0.19, "HSE06": 0.19}}, {"line": "Ga 2p of atom 65", "neighbours": "O at 1.85, 1.85, 1.87 and 1.87 Å; nearest metal Ga at 2.89 Å", "initial-state_shift_in_r²SCAN_eV": 0.28, "shift_with_the_hole_eV": {"r²SCAN": 0.29, "LAK": 0.29, "HSE06": 0.28}}, {"line": "O 1s of atom 79", "neighbours_(and_how_many_O_each_metal_has)": "Ga at 1.88 Å (5 O), Ga at 1.91 Å (5 O), Ga at 1.99 Å (5 O)", "initial-state_shift_in_r²SCAN_eV": -0.8, "shift_with_the_hole_eV": {"r²SCAN": -0.89, "LAK": -0.91, "HSE06": -0.91}}, {"line": "O 1s of atom 88", "neighbours_(and_how_many_O_each_metal_has)": "Ga at 1.84 Å (5 O), Ga at 1.93 Å (6 O), Ga at 2.12 Å (5 O), Ga at 2.15 Å (5 O)", "initial-state_shift_in_r²SCAN_eV": -0.14, "shift_with_the_hole_eV": {"r²SCAN": -0.24, "LAK": -0.24, "HSE06": -0.24}}, {"line": "O 1s of atom 95", "neighbours_(and_how_many_O_each_metal_has)": "Ga at 1.86 Å (5 O), Ga at 1.90 Å (5 O), Ga at 1.91 Å (4 O)", "initial-state_shift_in_r²SCAN_eV": -0.07, "shift_with_the_hole_eV": {"r²SCAN": -0.1, "LAK": -0.1, "HSE06": -0.1}}, {"line": "O 1s of atom 123", "neighbours_(and_how_many_O_each_metal_has)": "Ga at 1.86 Å (4 O), Ga at 1.89 Å (5 O), Ga at 1.94 Å (5 O)", "initial-state_shift_in_r²SCAN_eV": 0.36, "shift_with_the_hole_eV": {"r²SCAN": 0.37, "LAK": 0.39, "HSE06": 0.38}}, {"line": "O 1s of atom 130", "neighbours_(and_how_many_O_each_metal_has)": "Ga at 1.82 Å (4 O), Ga at 1.84 Å (5 O), Ga at 1.85 Å (4 O)", "initial-state_shift_in_r²SCAN_eV": 0.29, "shift_with_the_hole_eV": {"r²SCAN": 0.48, "LAK": 0.49, "HSE06": 0.51}}, {"line": "O 1s of atom 160", "neighbours_(and_how_many_O_each_metal_has)": "Ga at 1.84 Å (4 O), Ga at 1.95 Å (5 O), Ga at 1.99 Å (6 O)", "initial-state_shift_in_r²SCAN_eV": -0.27, "shift_with_the_hole_eV": {"r²SCAN": -0.35, "LAK": -0.37, "HSE06": -0.36}}, {"line": "O 1s of atom 175", "neighbours_(and_how_many_O_each_metal_has)": "Ga at 1.84 Å (4 O), Ga at 1.86 Å (4 O), Ga at 1.91 Å (5 O)", "initial-state_shift_in_r²SCAN_eV": -0.21, "shift_with_the_hole_eV": {"r²SCAN": -0.11, "LAK": -0.12, "HSE06": -0.13}}, {"line": "O 1s of atom 179", "neighbours_(and_how_many_O_each_metal_has)": "Ga at 1.84 Å (4 O), Ga at 1.90 Å (5 O), Ga at 1.91 Å (5 O)", "initial-state_shift_in_r²SCAN_eV": 0.19, "shift_with_the_hole_eV": {"r²SCAN": 0.2, "LAK": 0.22, "HSE06": 0.2}}], "initial-state_shifts_of_all_its_atoms_in_r²SCAN_eV": {"Ga": {"atoms": 72, "standard_deviation": 0.24, "least": -0.54, "most": 0.67, "mean_by_neighbours,_where_three_or_more_have_them": {"the 33 with 4 O": 0.12, "the 34 with 5 O": -0.06, "the 5 with 6 O": -0.39}}, "O": {"atoms": 108, "standard_deviation": 0.37, "least": -0.87, "most": 0.75, "mean_by_neighbours,_where_three_or_more_have_them": {"the 98 with Ga3": 0.0, "the 9 with Ga4": 0.06}}}, "mean_binding_energy_of_O_1s_less_a_metal_line's,_less_the_same_in_its_crystalline_oxide_eV": {"Ga 2p, against β-Ga₂O₃": {"r²SCAN": -0.08, "LAK": -0.06, "HSE06": -0.1}}, "mean_seconds_for_one_hole_on_16_vCPUs,_with_the_last_two_starting_from_r²SCAN's_orbitals": {"the start in PBEsol": 269, "r²SCAN": 358, "LAK": 391, "HSE06": 2675}, "run_times": ["r²SCAN ground state, with core levels and field gradients, in VASP (180 atoms): 492 s on 16 vCPUs (AMD EPYC).", "single points with a core hole in r²SCAN, then LAK, then HSE06, in VASP, 10 runs (180 atoms): 2,775 to 4,798 s each on 16 vCPUs (AMD EPYC, Intel Xeon).", "LAK ground state, with core levels and field gradients, in VASP (180 atoms): 582 s on 16 vCPUs (Intel Xeon).", "HSE06 ground state, with core levels and field gradients, in VASP (180 atoms): 4,489 s on 16 vCPUs (AMD EPYC)."]}